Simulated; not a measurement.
{"formula": "Al2MoO6", "space_group": "P4_2/mnm", "property": "quasiparticle band gap", "method": {"name": "G₀W₀ from r²SCAN, without phonons or spin–orbit coupling, but for the values that name the coupling", "program": "dft", "known_error": "In our tests on 47 oxides of early transition metals, G₀W₀ from r²SCAN was nearly always too wide: by 0.3 eV on average against ten band gaps, and by 1.2 against 37 edges of absorption. With Ti, V or Cr that is probably partly because our basis is incomplete."}, "notes": ["For the gap with spin–orbit coupling, each band edge is moved as the coupling moves it in r²SCAN.", "Excitons absorb light below this gap: by some tens of meV in a covalent semiconductor, by up to several tenths of an eV in an oxide, and by 1 to 4 eV where molecular ions or separate groups, such as NO₂⁻ or VO₄³⁻, hold them.", "The DFT code gives the quasiparticle levels, and our own scripts extrapolate them in plane waves and k-points and interpolate them onto a denser mesh of k-points."], "caution": "Some of these results are doubtful; see the notes after them.", "values": {"band_gap_eV": 2.49, "gap_type": "direct", "valence_top_at": "Γ", "conduction_bottom_at": "Γ", "least_direct_gap_eV": 2.49, "numerical_error_eV": 0.07, "quasiparticle_weight_at_valence_top": 0.73, "quasiparticle_weight_at_conduction_bottom": 0.76, "gap_between_the_same_states_in_r²SCAN_eV": 1.22, "gap_between_the_same_states_with_bare_exchange_eV": 11.8, "band_gap_with_spin_orbit_eV": 2.49, "least_direct_gap_with_spin_orbit_eV": 2.49}, "structure": {"cell": {"a": 4.487, "c": 8.572}, "sites": [["Al", "4e", 0, 0, 0.336], ["Mo", "2a", 0, 0, 0], ["O", "4f", 0.305, 0.305, 0], ["O", "8j", 0.3019, 0.3019, 0.3338]], "relaxed_in": "r²SCAN", "starting_structure": "a calculated one from the Alexandria database"}, "ground_state": {"method": "r²SCAN", "program": "dft", "energy_above_hull_meV_per_atom": 60, "band_gap_eV": 1.22, "magnetic_order": "none"}, "notes_on_the_results": {"notes": ["On 108 k-points, with the screening and the empty bands cut off at 100 eV, G₀W₀'s gap is an unconverged 2.27 eV. Extrapolating the mesh, from 75 and 108 points, changes that by 0.00 eV. Extrapolating the basis, by runs with harder PAW files and cutoffs of up to 260 eV on a coarser mesh, and by a remainder that is fitted to higher cutoffs in small cells, changes it by +0.22 eV. The numerical error is about ±0.07 eV, mostly from the basis.", "G₀W₀ more than doubles r²SCAN's gap, so it depends more than usual on that start. In our tests on 14 such crystals, a start from HSE06 gave 0.1 to 1.3 eV more, with a median of 0.45.", "Spin–orbit coupling changes r²SCAN's gap by under 0.02 eV."]}, "run_times": {"this_property": ["G₀W₀@r²SCAN quasiparticle energies with their ground state, 2 runs (18 atoms, 448 bands, 100 eV screening cutoff): 14 s (75 k-points) and 23 s (108 k-points) on 16 vCPUs (AMD EPYC).", "G₀W₀@r²SCAN quasiparticle energies with their ground state, 4 runs (18 atoms, 4 k-points): from 9 s (448 bands, 100 eV screening cutoff) to 72 s (1,715 bands, 260 eV screening cutoff) on 4 vCPUs (AMD EPYC), summing to 2.1 min.", "r²SCAN single point with band energies (18 atoms, 75 k-points, bands at 27 k-points): 8 s on 4 vCPUs (AMD EPYC).", "r²SCAN+SOC single point with band energies (18 atoms, 75 k-points, with a search for the band edges over many further k-points): 5 s on 16 vCPUs (AMD EPYC).", "Together these used 20 vCPU-minutes."]}}